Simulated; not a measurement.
{"formula": "PtRh5Te8", "space_group": "F-43m", "property": "orbital make-up of the electronic states", "method": {"name": "r²SCAN, with Löwdin's projections of the states", "program": "our DFT code", "known_error": "In our tests on 61 crystals, our DFT code and VASP agreed within 0.05 eV on a centre and 1 point on a share nine times in ten, but another choice of orbitals often changes a share by 10 to 60% of itself, and typically moves a centre by 0.1 eV, or by 0.3 for an early metal's d and 0.7 for a metal's p."}, "notes": ["Our DFT code projects the states on free atoms' orbitals, made orthogonal by Löwdin's method, and our own script averages over energy, so counts and shares are approximate.", "A shell's centre is the mean energy of the middle 80% of its filled states, over all its element's atoms, and its marks are the means around their 10% and 90% points. Its count includes its share of the bonds, so a formally empty shell has one too.", "Energies are from the Fermi level, and states are counted down to −12 eV, or −17 for Te 5s and Te 5p. A shell may have gaps between its marks, so its centre is a mean and needn't be a level. Weight in a distant band can pull a mark far out, and the centre too.", "Densities of states are of both spins, and are converged to about 5%, except beside narrow peaks and in dips. Those at the Fermi level are averaged over about 0.1 eV, so beside a steep edge they take in its tail.", "The rest of the states lies in shells that aren't named, such as most elements' outer s, or in no orbital, as between the atoms. Most metals' empty p shells aren't projected on, so their neighbours' counts and shares take in part of that weight.", "These states are calculated without spin–orbit coupling, which would split Pt 5d and Te 5p."], "values": {"filled_shells": {"Pt 5d": {"electrons_per_atom": 9.1, "centre_eV": -3.15, "lower_mark_eV": -5.1, "upper_mark_eV": -1.2}, "Rh 4d": {"electrons_per_atom": 8.4, "centre_eV": -2.58, "lower_mark_eV": -4.8, "upper_mark_eV": -1.0}, "Te 5s": {"electrons_per_atom": 1.8, "centre_eV": -11.83, "lower_mark_eV": -12.7, "upper_mark_eV": -7.8}, "Te 5p": {"electrons_per_atom": 4.0, "centre_eV": -3.66, "lower_mark_eV": -5.7, "upper_mark_eV": -0.9}}, "states_at_the_fermi_level_per_eV_per_atom": 0.5, "mean_states_per_eV_per_atom_in_ranges_from_the_fermi_level": {"−1.5 to 0 eV": 0.74, "−0.3 to 0 eV": 0.58, "0 to 0.3 eV": 0.28, "0 to 1.5 eV": 0.37}, "shares_at_the_fermi_level_percent": {"Te 5p": 44, "Rh 4d": 41, "Pt 5d": 5, "Te 5s": 3, "the rest": 6}, "states_at_the_fermi_level_per_eV_per_atom_of_its_element": {"Pt 5d": 0.37, "Rh 4d": 0.58, "Te 5s": 0.025, "Te 5p": 0.39}}, "structure": {"cell": {"a": 11.012}, "sites": [["Pt", "4a", 0, 0, 0], ["Rh", "4c", 0.25, 0.25, 0.25], ["Rh", "16e", 0.6247, 0.6247, 0.6247], ["Te", "16e", 0.383, 0.383, 0.383], ["Te", "16e", 0.8647, 0.8647, 0.8647]], "relaxed_in": "r²SCAN", "starting_structure": "a calculated one from the Alexandria database"}, "ground_state": {"method": "r²SCAN", "program": "our DFT code", "energy_above_hull_meV_per_atom": 9, "magnetic_order": "none"}, "notes_on_the_results": {"notes": ["Within 1.5 eV of the Fermi level the density of states, per eV and atom and averaged over about 0.1 eV, is highest (1.67) at the lower end of that range. Within 1.5 eV of the Fermi level it is lowest (0.23) at +0.90 eV."]}, "run_times": {"this_property": ["Our DFT code, r²SCAN single point with density of states (14 atoms, 6×6×6 k-mesh, 11×11×11 k-mesh for the density of states): 30 s on 16 vCPUs (AMD EPYC)."]}}